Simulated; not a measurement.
{"step": "Si–H + H₂O → Si–OH + H₂", "site": "a dangling bond on Si, backed by three O", "place": "4.3 Å into the amorphous SiO₂ from interface 2, strained Si₀.₇₅Ge₀.₂₅(110) under SiO₂", "stack": "SiO₂ on strained Si₀.₇₅Ge₀.₂₅(110)", "series": ["a molecule that takes the H off one passivated site (at H127, a dangling bond on Si, backed by three O) in a stack of SiO₂ on strained Si₀.₇₅Ge₀.₂₅(110), by the molecule", "water at one passivated site (at H127, a dangling bond on Si, backed by three O) in a stack of SiO₂ on strained Si₀.₇₅Ge₀.₂₅(110), by the passivant", "the step X–H + H₂O → X–OH + H₂ (X is the site's own atom), at the dangling bonds in a stack of SiO₂ on strained Si₀.₇₅Ge₀.₂₅(110)", "X–H + H₂O → X–OH + H₂ (X is the site's own atom), at the dangling bond that H127 leaves in a stack of SiO₂ on Si(110), and in stacks of the same bonding, by the channel's share of Ge"], "model": "The clean cell has 231 atoms and is 10.9 × 11.5 Å in the plane. It repeats 19 Å of Si₀.₇₅Ge₀.₂₅ and 12 Å of amorphous SiO₂, with no vacuum. In the plane the Si₀.₇₅Ge₀.₂₅ has r²SCAN's lattice constant of Si (a = 5.444 Å). The alloy has its share of Ge in each plane, at random, but its atoms that bond to the film's anions are all Si, and so are those that bear H. Its band edges are those of a 16-atom cell, which in r²SCAN lay within 0.06 eV (about 10% of the gap) of the mean of six random 64-atom ones. The film is one small, fully bonded network of about 2.3 g/cm³, which stands in for the glass. The channel's atoms with one, two and three bonds to O number 10, 1 and 0 at interface 1, and 10, 0 and 0 at interface 2. The cell has the bonds of a model of SiO₂ on Si(110). That is one of 48 networks that were annealed by switching bonds under a model of springs, with six H atoms on chosen sorts of site. The learned potential PET-MAD relaxed the lowest, and r²SCAN chose among eight for a low energy, a clean gap, a small field in the channel and a usual density. The cell was aged until 47 anneals and pushes with PET-MAD proposed nothing that r²SCAN put 0.01 eV lower. r²SCAN then relaxed its atoms and its period. A real interface has many local structures, and this is only one.", "method": "Plane-wave PAW DFT in our DFT code, with waves that fade out about a cutoff of 510 eV and end at 561, the one k-point (¼, ¼, ¼) and 0.01 eV of Gaussian smearing. A model of springs sketched routes for this step, with its possible partners and the sides from which they meet. A learned potential followed those, and proposed 4 routes. The meta-GGA r²SCAN took a single point at each one's top, and relaxed the ends of each, with all atoms free in a fixed lattice. It ran a climbing-image nudged elastic band of five inner images on 1 of them. The screened hybrid HSE06 then relaxed that route's ends and band again. The values in the double range-separated hybrid HISS are single points on HSE06's structures. The values in r²SCAN+rVV10 and the GGA RPBE are single points on r²SCAN's structures. The periodic images of each stage's fitted dipole are removed by this study's own model of layered dielectrics. Every functional's start, top and end were solved with a search for lower electronic states. This is one step at one site of one model, and another mechanism can be lower. The energies have no vibrations, tunnelling or temperature.", "known_errors": "Against 10 measured activation energies of H₂'s reaction with dangling bonds and of the H's loss, with zero-point terms, HSE06 was 0.35 eV off on average (16% of their size). That missed our marks, but beat predicting no change between like cases. The others' mean misses were: HISS 0.36 eV (17%), r²SCAN 0.39 eV (18%). At the Si and Ge of a channel, its barriers counted from H₂ in the gas were on average 0.33 eV too low (21%), and its energies to free an H atom 0.48 eV too high (18%). Some of the measured barriers count from H₂ dissolved in the oxide, which could move that first error by 0.1 eV (6%) either way. Those are all in Si, SiGe, SiC or SiO₂, and no other material's, passivant's or step's energy was checked. In 162 cases drawn at random, a wider search from another seed found a top over 0.1 eV lower in r²SCAN for 11, by up to 1.05 eV (65% of its barrier). In 124 cases, VASP's r²SCAN barrier on the same structures differed by 0.01 eV on average (0.9%).", "notes": ["In HSE06 and r²SCAN an atom over 5 Å away moves by over 0.4 Å between the ends, so the energies may include a change in the stack itself."], "conventions": "The reaction energy is the end's less the start's. Each is this route's own local minimum, with the reactants or the products side by side, and their lowest form can lie well under it. Atoms keep their numbers in the clean stack, but for added ones and the site's own H, which follow those, and z runs across the layers. Each near atom is given in one periodic image, so a bond may cross the cell's edge. An IAO charge is an atom's charge in our DFT code's intrinsic atomic orbitals.", "bonds_in_HSE06": {"broken": ["Si126–H232", "O233–H235"], "formed": ["Si126–O233", "H232–H235"]}, "barrier_eV": {"HSE06": 0.89, "HISS": 1.02, "r²SCAN": 0.88, "r²SCAN+rVV10": 0.87, "RPBE": 0.78}, "reverse_barrier_eV": {"HSE06": 2.09, "HISS": 2.29, "r²SCAN": 2.12, "r²SCAN+rVV10": 2.1, "RPBE": 1.96}, "reaction_energy_eV": {"HSE06": -1.2, "HISS": -1.27, "r²SCAN": -1.25, "r²SCAN+rVV10": -1.23, "RPBE": -1.18}, "eV over the neutral passivated site alone and H₂O in the gas": {"start": {"HSE06": 0.57, "HISS": 0.49, "r²SCAN": 0.33, "r²SCAN+rVV10": 0.12, "RPBE": 1.11}, "top": {"HSE06": 1.46, "HISS": 1.51, "r²SCAN": 1.21, "r²SCAN+rVV10": 0.99, "RPBE": 1.89}, "end": {"HSE06": -0.63, "HISS": -0.78, "r²SCAN": -0.91, "r²SCAN+rVV10": -1.11, "RPBE": -0.07}}, "agreement_of_the_functionals": {"spread_of_the_barrier": "0.24 eV, or 27% of HSE06's barrier", "all_give_the_reaction_energy_one_sign": true}, "paths": {"HSE06": {"distance_along_it_angstrom": [0.0, 1.11, 2.26, 3.42, 4.27, 5.31, 6.23], "uncorrected_energy_eV": [0.0, 0.04, 0.1, 0.89, -0.64, -1.13, -1.2], "lengths_angstrom": {"Si126–H232": [1.46, 1.48, 1.51, 1.75, 2.3, 3.04, 3.47], "Si126–O233": [2.75, 2.06, 1.86, 1.73, 1.62, 1.6, 1.6], "H232–H235": [2.04, 2.01, 2.16, 1.14, 0.75, 0.74, 0.74], "O233–H235": [0.96, 0.97, 0.97, 1.12, 1.78, 2.14, 2.23]}}, "r²SCAN": {"distance_along_it_angstrom": [0.0, 1.14, 2.22, 3.4, 4.39, 5.25, 6.24], "uncorrected_energy_eV": [0.0, 0.05, 0.12, 0.88, -0.81, -1.17, -1.25], "lengths_angstrom": {"Si126–H232": [1.46, 1.48, 1.51, 1.75, 2.42, 3.0, 3.45], "Si126–O233": [2.78, 2.08, 1.87, 1.73, 1.61, 1.6, 1.6], "H232–H235": [2.01, 2.02, 2.17, 1.15, 0.74, 0.74, 0.74], "O233–H235": [0.96, 0.97, 0.97, 1.11, 1.84, 2.12, 2.23]}}}, "hydrogen's_vibrations_in_r²SCAN": {"moving_atoms_with_all_others_held": ["H232", "H235"], "harmonic_modes_per_cm": {"start": [585, 738, 1015, 1167, 2303, 3664], "top": ["1182i", 706, 1036, 1185, 1664, 2142], "end": [182, 251, 305, 402, 578, 4462]}, "zero_point_energy_to_add_eV": {"barrier": {"H": -0.17, "D": -0.12}, "reverse_barrier": {"H": 0.034, "D": 0.024}, "reaction_energy": {"H": -0.204, "D": -0.144}}}, "rates": {"about": "Estimates as (kT/h) exp(−barrier/kT), with any zero-point term above, and with no entropy or tunnelling. They are for atoms that already lie as at that end, so the supply of a reactant isn't in them. A barrier under 0.15 eV has none, nor has a path with no top between its ends, or an end that is held or that lies over a dip. The isotope ratio is from the harmonic partition functions of the modes above. An error of 0.1 eV is a factor of 18 at 125 °C, and of 6 at 400 °C.", "forward at 125 °C": {"log10_per_second": {"HSE06": 3.8, "HISS": 2.2, "r²SCAN": 3.9, "r²SCAN+rVV10": 4.1, "RPBE": 5.2}, "spread_in_decades": 3.0, "rate_over_that_with_D_for_every_moving_H": 4.7}, "forward at 400 °C": {"log10_per_second": {"HSE06": 7.8, "HISS": 6.8, "r²SCAN": 7.8, "r²SCAN+rVV10": 7.9, "RPBE": 8.6}, "spread_in_decades": 1.8, "rate_over_that_with_D_for_every_moving_H": 2.7}, "reverse at 125 °C": {"log10_per_second": {"HSE06": -14.0, "HISS": -16.5, "r²SCAN": -14.3, "r²SCAN+rVV10": -14.1, "RPBE": -12.3}, "spread_in_decades": 4.2, "rate_over_that_with_D_for_every_moving_H": 1.7}, "reverse at 400 °C": {"log10_per_second": {"HSE06": -2.8, "HISS": -4.3, "r²SCAN": -3.0, "r²SCAN+rVV10": -2.8, "RPBE": -1.8}, "spread_in_decades": 2.5, "rate_over_that_with_D_for_every_moving_H": 1.8}}, "electrons_in_HSE06": {"gap of Si₀.₇₅Ge₀.₂₅, eV": 0.9, "start": {"iao_charges": {"H232": -0.18, "O233": -0.78, "H234": 0.38, "H235": 0.38, "Si126": 1.57}, "localised orbitals over the valence edge of Si₀.₇₅Ge₀.₂₅": [{"eV": -3.1, "spin": "both", "filling": 1.0, "largest_shares": {"O233": 0.46, "H232": 0.17, "O208": 0.07}}]}, "top": {"iao_charges": {"H232": -0.31, "O233": -0.74, "H234": 0.4, "H235": 0.35, "Si126": 1.71}, "localised orbitals over the valence edge of Si₀.₇₅Ge₀.₂₅": [{"eV": -2.45, "spin": "both", "filling": 1.0, "largest_shares": {"H232": 0.43, "O208": 0.12, "O233": 0.1, "H235": 0.09}}]}, "end": {"iao_charges": {"H232": -0.03, "O233": -0.86, "H234": 0.4, "H235": 0.02, "Si126": 1.84}}}, "ends_in_HSE06": {"start": [{"atom": "H232", "bonds_angstrom": {"Si126": 1.456}}, {"atom": "O233", "bonds_angstrom": {"H235": 0.961, "H234": 0.967}, "bond_angles_degrees": [102.9]}, {"atom": "H234", "bonds_angstrom": {"O233": 0.967}}, {"atom": "H235", "bonds_angstrom": {"O233": 0.961}}, {"atom": "Si126", "bonds_angstrom": {"H232": 1.456, "O208": 1.611, "O172": 1.613, "O204": 1.624}, "bond_angles_degrees": [102.5, 105.7, 106.2, 108.8, 113.3, 118.9]}], "end": [{"atom": "H232", "bonds_angstrom": {"H235": 0.739}}, {"atom": "O233", "bonds_angstrom": {"H234": 0.967, "Si126": 1.601}, "bond_angles_degrees": [120.8]}, {"atom": "H234", "bonds_angstrom": {"O233": 0.967}}, {"atom": "H235", "bonds_angstrom": {"H232": 0.739}}, {"atom": "Si126", "bonds_angstrom": {"O208": 1.594, "O233": 1.601, "O172": 1.613, "O204": 1.627}, "bond_angles_degrees": [107.1, 107.2, 110.2, 110.3, 110.7, 111.2]}]}, "near_atoms_in_HSE06_angstrom": {"start": {"H235": [0.58, 1.12, -0.25], "O233": [1.48, 0.82, -0.18], "H232": [-0.2, -0.44, 0.8], "Si126": [0.77, -1.45, 1.2], "H234": [1.78, 1.21, 0.65], "O194": [1.18, -1.05, -2.23], "O206": [-0.51, 2.56, -0.95], "O204": [1.69, -2.14, 0.05], "O208": [-0.16, -2.62, 1.8], "Si139": [1.37, -2.44, -1.49], "O172": [1.73, -0.98, 2.41], "O180": [0.87, 1.39, -2.98], "O162": [-2.54, 1.98, 0.57], "O167": [-3.05, -0.41, -1.41], "Si132": [1.94, 0.18, -2.93], "O215": [-2.53, -2.07, 0.68], "Si141": [0.28, 2.75, -2.38], "O164": [2.42, 2.17, 1.86], "O196": [-1.99, 0.92, 2.94], "Si158": [-1.96, 3.09, -0.42], "Si147": [-1.65, -3.14, 1.54], "Si140": [-3.25, -1.89, -0.78], "O190": [3.33, 0.56, -2.24], "O218": [0.2, 2.24, 3.28], "O160": [-2.61, -2.9, -1.87], "Si145": [1.73, 2.72, 3.22], "O223": [-2.71, 1.4, -3.38], "Si143": [3.11, -1.24, 3.16], "Si156": [-3.71, 0.31, -2.71], "O201": [4.28, 1.89, -0.11], "Si149": [3.7, 2.82, 1.07]}, "top, those over 0.1 Å from the start": {"H235": [0.0, 0.0, 0.0], "O233": [0.65, 0.34, 0.84], "H232": [-0.35, -1.06, -0.21], "Si126": [0.78, -1.36, 1.1], "H234": [1.27, 1.08, 1.08], "O204": [1.76, -2.21, 0.09], "O208": [-0.38, -2.23, 1.81], "O172": [1.72, -1.19, 2.44], "O180": [0.81, 1.36, -2.9], "O215": [-2.76, -2.09, 0.69], "O164": [2.3, 2.16, 1.78], "Si147": [-1.74, -3.02, 1.53], "O190": [3.23, 0.64, -2.15]}, "end, those over 0.1 Å from the start": {"H235": [-0.81, 0.08, -0.8], "O233": [0.88, 0.18, 0.64], "H232": [-1.1, -0.24, -1.4], "Si126": [0.98, -1.33, 1.15], "H234": [1.41, 0.88, 1.06], "O206": [-0.5, 2.66, -0.85], "O204": [1.78, -2.27, 0.09], "O208": [-0.48, -1.95, 1.32], "O172": [1.69, -1.4, 2.6], "O180": [0.78, 1.37, -2.88], "O162": [-2.58, 2.05, 0.64], "O167": [-3.42, -0.48, -1.39], "O215": [-2.93, -2.15, 0.65], "O164": [2.32, 2.16, 1.8], "Si158": [-1.94, 3.16, -0.33], "Si147": [-1.74, -2.92, 1.41], "Si140": [-3.49, -2.0, -0.87], "O190": [3.18, 0.63, -2.1], "O223": [-2.76, 1.4, -3.24], "Si143": [3.14, -1.42, 3.25], "Si156": [-3.84, 0.32, -2.73]}}, "run_times": ["r²SCAN relaxation in our DFT code (231 atoms): 51 s on 16 vCPUs (AMD EPYC).", "r²SCAN single point with a search for lower states in our DFT code, 4 runs (231 to 234 atoms): 146 to 285 s each on 16 vCPUs (AMD EPYC, Intel Xeon).", "sketches of the reaction's routes from a model of springs: 5 s on 2 vCPUs (AMD EPYC).", "searches for saddles and their ends with a learned potential, and not DFT (234 atoms): 205 s on one shared H100.", "r²SCAN single point in our DFT code, 4 runs (234 atoms): 59 to 162 s each on 16 vCPUs (AMD EPYC, Intel Xeon).", "r²SCAN relaxation of a reaction's end in our DFT code, 8 runs (234 atoms): 59 to 250 s each on 16 vCPUs (AMD EPYC, Intel Xeon).", "r²SCAN elastic band in our DFT code (234 atoms): 1,522 s on 16 vCPUs (Intel Xeon).", "HSE06 relaxation in our DFT code (231 atoms): 279 s on 16 vCPUs (AMD EPYC).", "HSE06 single point with a search for lower states in our DFT code (231 atoms): 31 s on one H200.", "HSE06 relaxation of a reaction's end in our DFT code, 2 runs (234 atoms): 453 to 525 s each on 16 vCPUs (AMD EPYC, AMD EPYC 9755).", "HSE06 elastic band in our DFT code (234 atoms): 6,336 s on 32 vCPUs (Intel Xeon).", "HSE06 single point with a search for lower states in our DFT code, 3 runs (234 atoms): 33 s each on one H100.", "HISS single point with a search for lower states in our DFT code, 3 runs (234 atoms): 48 to 50 s each on one H100.", "HISS single point with a search for lower states in our DFT code (231 atoms): 48 s on one H200.", "RPBE single point with a search for lower states in our DFT code, 4 runs (231 to 234 atoms): 116 to 427 s each on 16 vCPUs (AMD EPYC, Intel Xeon).", "r²SCAN+rVV10 single point with a search for lower states in our DFT code, 4 runs (231 to 234 atoms): 104 to 125 s each on 16 vCPUs (AMD EPYC).", "r²SCAN displacements of hydrogen in our DFT code, 3 runs (234 atoms): 381 to 503 s each on 16 vCPUs (Intel Xeon, Intel Xeon 6975P-C)."]}